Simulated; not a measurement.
{"formula": "ScPu2Cl6", "space_group": "C2/m", "property": "band gap", "method": {"name": "HSE06, without phonons or spin–orbit coupling", "program": "dft", "known_error": "We have no test on such magnets, and in our tests on four magnetic dioxides of actinides HSE06 missed the measured gap by 0.3 eV on average."}, "notes": ["The least direct gap is taken within one spin.", "HSE06's band edges were sought on its k-mesh, at points where the ground state's bands lie at or near their edges, and where its own levels pointed to a narrower gap. So a place that symmetry doesn't fix is usually taken from those bands, and is only rough.", "HSE06 with spin–orbit coupling isn't set up here for magnets.", "Spin–orbit coupling, which is left out, splits a partly filled f shell, and may change this gap markedly.", "Coordinates of k are in the reciprocal axes of the conventional cell.", "The remaining notes are on the crystal's structure and ground state.", "A partly filled 5f shell has several states in r²SCAN, and a calculation can end in one that is up to 0.1 eV per atom above the lowest, with another gap and another ranking of the magnetic orders. In our tests, r²SCAN's volumes for metals with moments on plutonium ran from 6% too small to 10% too large.", "The ground state's moments on plutonium are the spins alone, without the orbital moments that spin–orbit coupling brings. The real moments on plutonium, and their order, may be quite different, and in many such metals they vanish.", "DFT can miss strong correlation in the 5f bands of plutonium, so the real states at the Fermi level may be quite different.", "Without a U, r²SCAN+rVV10 can turn an insulating oxide or halide with moments into a metal.", "r²SCAN+rVV10 can give a metal moments that are too large, or that the real one lacks, and can choose the wrong order."], "caution": "The crystal's structure or ground state is in some doubt; see the notes after the results.", "structure": {"cell": {"a": 14.565, "b": 3.606, "c": 9.178, "beta": 104.2}, "sites": [["Sc", "2a", 0, 0, 0], ["Pu", "4i", 0.3064, 0, 0.6618], ["Cl", "4i", 0.0339, 0, 0.2814], ["Cl", "4i", 0.3446, 0, 0.3724], ["Cl", "4i", 0.3718, 0, 0.9874]], "relaxed_in": "r²SCAN+rVV10", "starting_structure": "a calculated one from the Alexandria database"}, "values": {"band_gap_eV": 0.41, "gap_type": "indirect, but nearly direct", "valence_top_at": "near k = (0.87, 0.31, −0.47)", "conduction_bottom_at": "near k = (0.33, 0.4, 0.33)", "least_direct_gap_eV": 0.44, "least_direct_gap_at": "near k = (1, 0.34, −0.49)", "band_gap_with_spin_orbit_eV": null}, "ground_state": {"method": "r²SCAN+rVV10", "program": "dft", "energy_above_hull_meV_per_atom": 100, "band_gap_eV": 0.0, "band_gap_with_spin_orbit_eV": 0.0, "magnetic_order": "ferromagnetic", "kind_of_order_is_decided_in_this_method": false}, "notes_on_the_results": {"notes": ["Both edges belong to the majority spin.", "The remaining notes are on the crystal's structure and ground state.", "The crystal's relaxation moved far from the starting structure.", "The magnetic order is undecided, since the lowest states are too close to rank with confidence."]}, "run_times": {"this_property": ["HSE06 single point with band energies, 6 runs (9 atoms, 60 k-points, spin-polarised): from 8.2 min (bands at 15 k-points) to 20 min (bands at 8 k-points) on 16 vCPUs, summing to 86 min.", "PBEsol+U single point, 2 runs (9 atoms, 15 k-points, spin-polarised): 12 to 47 s each on 4 vCPUs (Intel Xeon).", "PBEsol+U search for the lowest filling of the orbitals (9 atoms, 15 k-points, spin-polarised, light settings): 21 s on 4 vCPUs (Intel Xeon).", "Together these used 23 vCPU-hours."]}}